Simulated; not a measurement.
{"formula": "Ca(BH4)2", "space_group": "Fddd", "property": "orbital make-up of the electronic states", "method": {"name": "r²SCAN, with Löwdin's projections of the states", "program": "our DFT code", "known_error": "In our tests on 61 crystals, our DFT code and VASP agreed within 0.05 eV on a centre and 1 point on a share nine times in ten, but another choice of orbitals often changes a share by 10 to 60% of itself, and typically moves a centre by 0.1 eV, or by 0.3 for an early metal's d and 0.7 for a metal's p."}, "notes": ["Our DFT code projects the states on free atoms' orbitals, made orthogonal by Löwdin's method, and our own script averages over energy, so counts and shares are approximate.", "A shell's centre is the mean energy of the middle 80% of its filled states, over all its element's atoms, and its marks are the means around their 10% and 90% points. Its count includes its share of the bonds, so a formally empty shell has one too.", "Energies are from the valence-band top, and states are counted down to −12 eV, or −17 for B 2p. A shell may have gaps between its marks, so its centre is a mean and needn't be a level. Weight in a distant band can pull a mark far out, and the centre too.", "The shares of the highest filled and the lowest empty state are means over any states that are degenerate with them. Those within 0.3 eV can differ, since a flatter band nearby can outweigh that state.", "The rest of the states lies in shells that aren't named, such as most elements' outer s, or in no orbital, as between the atoms. Most metals' empty p shells aren't projected on, so their neighbours' counts and shares take in part of that weight.", "The empty d shell of Ca is projected on for the shares, and not for the counts.", "The d shell of Ca is wide enough to take in part of the neighbours' states, so its weight in the filled states can be too high.", "The remaining notes are on the crystal's structure and ground state.", "The gap in r²SCAN is typically 20 to 30% too narrow, by our tests."], "structure": {"origin_choice": 2, "cell": {"a": 7.356, "b": 8.741, "c": 12.969}, "sites": [["Ca", "8a", 0.125, 0.125, 0.125], ["B", "16g", 0.125, 0.125, 0.3487], ["H", "32h", 0.0118, 0.3779, 0.5449], ["H", "32h", 0.1109, 0.0125, 0.4031]], "relaxed_in": "r²SCAN", "starting_structure": "a calculated one from the Materials Project"}, "values": {"filled_shells": {"B 2p": {"electrons_per_atom": 2.8, "centre_eV": -1.21, "lower_mark_eV": -2.2, "upper_mark_eV": -0.4}, "H 1s": {"electrons_per_atom": 1.0, "centre_eV": -2.38, "lower_mark_eV": -6.6, "upper_mark_eV": -0.5}}, "shares_within_0.3_eV_of_the_valence_band_top_percent": {"H 1s": 49, "B 2p": 48, "Ca 3d": 1, "the rest": 1}, "shares_within_0.3_eV_of_the_conduction_band_bottom_percent": {"Ca 3d": 71, "B 2p": 18, "H 1s": 7, "the rest": 4}, "shares_of_the_highest_filled_state_percent": {"H 1s": 51, "B 2p": 47, "Ca 3d": 2, "the rest": 1}, "shares_of_the_lowest_empty_state_percent": {"Ca 3d": 70, "B 2p": 18, "H 1s": 7, "the rest": 4}}, "ground_state": {"method": "r²SCAN", "program": "our DFT code", "energy_above_hull_meV_per_atom": 0, "magnetic_order": "none"}, "run_times": {"this_property": ["Our DFT code, r²SCAN single point with density of states, 2 runs (22 atoms, 5×5×5 k-mesh, 11×11×11 k-mesh for the density of states): 9 to 11 s each on 16 vCPUs (AMD EPYC).", "Of these, the runs added for the analysis of the shells (methods run: r²SCAN) used 2.9 vCPU-minutes.", "Of these, the runs added for the analysis of the band edges (methods run: r²SCAN) used 2.4 vCPU-minutes.", "A calculation may also rest on runs that weren't added for it."]}}